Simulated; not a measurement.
{"formula": "ScRhSn", "space_group": "P-62m", "property": "plasma frequency and Fermi velocity", "method": {"name": "r²SCAN", "program": "The DFT code and BoltzTraP2 26.3.1", "known_error": "In our tests on 28 metals, its plasma frequencies missed the measured ones by 13% in the median and were mostly too high, most of all in the magnets Fe and FeSn, at 1.7 and 2.6 times the measured."}, "notes": ["BoltzTraP2 interpolated the bands from 1647 irreducible k-points. The sums over the Fermi surface are at 300 K, without spin–orbit coupling. The plasma frequency is Drude's, unscreened. All electrons are taken to have one mean free path λ, which isn't calculated. Correlations that make electrons heavier are left out."], "structure": {"cell": {"a": 7.545, "c": 3.406}, "sites": [["Sc", "3f", 0.3933, 0, 0], ["Rh", "1a", 0, 0, 0], ["Rh", "2d", "1/3", "2/3", 0.5], ["Sn", "3g", 0.7228, 0, 0.5]], "relaxed_in": "r²SCAN", "starting_structure": "a calculated one from the Alexandria database"}, "values": {"plasma_frequency_eV": 3.3, "rms_fermi_velocity_1e5_m_per_s": 3.89, "resistivity_times_mean_free_path_1e-16_ohm_m2": 18.5, "lowest_plasma_frequency_eV": 2.88, "highest_plasma_frequency_eV": 4.02, "resistivity_times_mean_free_path_along_best_axis_1e-16_ohm_m2": 12.3, "resistivity_times_mean_free_path_along_worst_axis_1e-16_ohm_m2": 24.8}, "ground_state": {"method": "r²SCAN", "program": "dft", "energy_above_hull_meV_per_atom": 0, "magnetic_order": "none"}, "notes_on_the_results": {"notes": ["The plasma frequency is 2.88 eV in the ab plane and 4.02 along c, with a root mean square of 3.30. On their own k-mesh, these sums have 0.51 states per eV and atom at the Fermi level.", "The resistivity times λ is 24.8 × 10⁻¹⁶ Ω m² in the ab plane and 12.3 along c, with a harmonic mean of 18.5."]}, "run_times": {"this_property": ["r²SCAN single point with band energies, 2 runs (9 atoms, 324 k-points): 27 s (bands at 56 k-points) and 36 s (bands at 120 k-points) on 4 vCPUs (AMD EPYC).", "r²SCAN single point with band energies, 8 runs (9 atoms, 324 k-points): from 20 s (bands at 266 k-points) to 41 s (bands at 824 k-points) on 16 vCPUs (AMD EPYC), summing to 3.6 min.", "BoltzTraP2, band interpolation and Boltzmann transport, 5 runs (9 atoms, 6 bands): from 4 s (56 irreducible k-points) to 24 s (1,647 irreducible k-points) on 4 vCPUs (Intel Xeon), summing to 47 s.", "Together these used 64 vCPU-minutes."]}}